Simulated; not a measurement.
{"formula": "Nb2CuSi2", "space_group": "Immm", "property": "relaxed structure and formation energy", "method": {"name": "r²SCAN", "program": "dft", "known_error": "On alloys and other crystals with few anions or none in our tests, it missed measured formation enthalpies by 0.05 eV per atom and volumes by 1.5% on average. Its competing phases and elements may have used any of our builds. Put on one zero, their energies agreed within 0.13 meV per atom in nine of ten, but about one magnetic run in fifty ended in another state."}, "notes": ["A learned potential took the relaxation's first steps, and DFT finished it. No distortion of lower symmetry was looked for, except any that an order of spins or orbitals brings, so the crystal may be unstable against one.", "The hull is built from a list of measured and predicted phases of these elements, in the same method. Most of those were relaxed by a learned potential and then loosely by DFT, which in a few left the potential's cell as it was.", "In our tests the cohesive energies of 22 transition metals missed by 0.4 eV per atom on average, and a compound carries its elements' errors in proportion.", "The states at the Fermi level are averaged over about 0.1 eV.", "The formation energy is relative to bcc Nb, fcc Cu and diamond Si.", "Our list of phases has no other structure of this formula, so none was compared."], "values": {"formation_energy_eV_per_atom": -0.552, "energy_above_hull_meV_per_atom": 24, "cohesive_energy_eV_per_atom": 5.77, "band_gap_eV": 0.0, "states_at_fermi_level_per_eV_per_atom": 0.42, "unenhanced_sommerfeld_coefficient_mJ_per_K2_per_mol_of_atoms": 0.99, "density_g_per_cm3": 7.0, "volume_Å3_per_atom": 14.5, "magnetic_order": "none", "dimensions_of_bonding": 3, "is_polar": false, "nearest_neighbours_Å": {"Cu–Si": 2.31, "Nb–Si": 2.67}, "neighbours": {"Nb": "6 Si (4 at 2.67 and 2 at 2.68 Å), 4 Cu (2 at 2.94 and 2 at 2.99 Å) and 5 Nb (1 at 3.05 and 4 at 3.26 Å)", "Cu": "4 Si at 2.31 Å and 8 Nb (4 at 2.94 and 4 at 2.99 Å) [icosahedron]", "Si": "2 Cu at 2.31 Å, 1 Si at 2.38 Å and 6 Nb (4 at 2.67 and 2 at 2.68 Å)"}, "shortest_distances_of_other_pairs_Å": {"Cu–Cu": 3.69}, "lowest_mixture_of_other_formulas": [{"formula": "NbCuSi", "space_group": "P4/nmm", "share_of_atoms": 0.6, "formation_energy_eV_per_atom": -0.526, "structure_is_from": "OQMD"}, {"formula": "Nb5Si3", "space_group": "I4/mcm", "share_of_atoms": 0.229, "formation_energy_eV_per_atom": -0.738, "structure_is_from": "the Materials Project"}, {"formula": "NbSi2", "space_group": "P6_422", "share_of_atoms": 0.171, "formation_energy_eV_per_atom": -0.535, "structure_is_from": "the Materials Project"}], "energy_above_that_mixture_meV_per_atom": 24}, "structure": {"cell": {"a": 3.691, "b": 5.154, "c": 7.623}, "sites": [["Nb", "4i", 0, 0, 0.3002], ["Cu", "2b", 0, 0.5, 0.5], ["Si", "4g", 0, 0.2687, 0]], "relaxed_in": "r²SCAN", "before_relaxation": {"source": "a calculated one from the Alexandria database", "space_group": "Immm", "cell": {"a": 3.707, "b": 5.217, "c": 7.656}, "sites": [["Nb", "4i", 0, 0, 0.2997], ["Cu", "2b", 0, 0.5, 0.5], ["Si", "4g", 0, 0.2699, 0]]}}, "notes_on_the_results": {"notes": ["The relaxed crystal is itself among the listed phases, one from Alexandria.", "No lower state came from starting with parallel spins."]}, "run_times": {"relaxation_and_ground_state": ["The learned potential PET-MAD, first guess at the structure, which DFT may not use (5 atoms): 14 s on 4 vCPUs (Intel Xeon).", "r²SCAN single point, 5 runs (5 atoms): from 5 s (135 k-points, spin-polarised) to 12 s (576 k-points, spin-polarised, light settings) on 4 vCPUs, summing to 37 s.", "r²SCAN relaxation (5 atoms, 576 k-points, 5 steps): 3 s on one H100 GPU.", "r²SCAN relaxation (5 atoms, 1,200 k-points, 4 steps): 6 s on 16 vCPUs (AMD EPYC).", "r²SCAN single point with band energies (5 atoms, 648 k-points, bands at 478 k-points): 12 s on 4 vCPUs (AMD EPYC 9R45).", "Together these used 5.8 vCPU-minutes and 3 s of an H100."]}}